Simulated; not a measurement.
{"formula": "MgPd4Pt2", "space_group": "C2/m", "property": "relaxed structure and formation energy", "method": {"name": "r²SCAN", "program": "dft", "known_error": "On alloys and other crystals with few anions or none in our tests, it missed measured formation enthalpies by 0.05 eV per atom and volumes by 1.5% on average. Its competing phases and elements may have used any of our builds. Put on one zero, their energies agreed within 0.13 meV per atom in nine of ten, but about one magnetic run in fifty ended in another state."}, "notes": ["A learned potential took the relaxation's first steps, and DFT finished it. No distortion of lower symmetry was looked for, except any that an order of spins or orbitals brings, so the crystal may be unstable against one.", "The values with spin–orbit coupling rest on a further run, with no atom moved. All the others leave it out.", "The hull is built from a list of measured and predicted phases of these elements, in the same method. Most of those were relaxed by a learned potential and then loosely by DFT, which in a few left the potential's cell as it was.", "In our tests the cohesive energies of 22 transition metals missed by 0.4 eV per atom on average, and a compound carries its elements' errors in proportion.", "The states at the Fermi level are averaged over about 0.1 eV.", "A label such as Pd1 counts that element's sites, in the structure's order.", "The formation energy is relative to hcp Mg, fcc Pd (ferromagnetic in r²SCAN, unlike the real metal; the moments lower that metal by about 10 meV per Pd atom) and fcc Pt.", "Our list of phases has no other structure of this formula, so none was compared."], "values": {"formation_energy_eV_per_atom": -0.311, "energy_above_hull_meV_per_atom": 36, "cohesive_energy_eV_per_atom": 4.52, "band_gap_eV": 0.0, "states_at_fermi_level_per_eV_per_atom": 1.07, "unenhanced_sommerfeld_coefficient_mJ_per_K2_per_mol_of_atoms": 2.51, "density_g_per_cm3": 13.2, "volume_Å3_per_atom": 15.09, "magnetic_order": "none", "formation_energy_with_spin_orbit_eV_per_atom": -0.308, "band_gap_with_spin_orbit_eV": 0.0, "states_at_fermi_level_with_spin_orbit_per_eV_per_atom": 1.03, "dimensions_of_bonding": 3, "is_polar": false, "nearest_neighbours_Å": {"Mg–Pd": 2.74, "Pd–Pt": 2.75}, "neighbours": {"Mg": "10 Pd (4 at 2.74, 2 at 2.78 and 4 at 2.79 Å) and 2 Pt at 2.78 Å [cuboctahedron]", "Pd1": "3 Mg (2 at 2.74 and 1 at 2.78 Å), 6 Pd (3 at 2.77 and 3 at 2.78 Å) and 3 Pt (2 at 2.79 and 1 at 2.81 Å) [cuboctahedron]", "Pd2": "5 Pt (2 at 2.75, 1 at 2.77 and 2 at 2.79 Å), 5 Pd (4 at 2.77 and 1 at 2.78 Å) and 2 Mg at 2.79 Å [cuboctahedron]", "Pt": "8 Pd at 2.75 to 2.81 Å, 3 Pt (2 at 2.75 and 1 at 2.79 Å) and 1 Mg at 2.78 Å [cuboctahedron]"}, "shortest_distances_of_other_pairs_Å": {"Mg–Mg": 3.91}, "lowest_mixture_of_other_formulas": [{"formula": "MgPd6Pt", "space_group": "Fm-3m", "share_of_atoms": 0.714, "formation_energy_eV_per_atom": -0.291, "structure_is_by_analogy": true}, {"formula": "MgPt3", "space_group": "Pm-3m", "share_of_atoms": 0.143, "formation_energy_eV_per_atom": -0.625, "structure_is_from": "the Materials Project"}, {"formula": "MgPd2Pt5", "space_group": "I4/mmm", "share_of_atoms": 0.143, "formation_energy_eV_per_atom": -0.351, "structure_is_from": "Alexandria"}], "energy_above_that_mixture_meV_per_atom": 36}, "structure": {"cell": {"a": 8.711, "b": 3.907, "c": 6.286, "beta": 98.99}, "sites": [["Mg", "2a", 0, 0, 0], ["Pd", "4i", 0.2868, 0, 0.8595], ["Pd", "4i", 0.4294, 0, 0.287], ["Pt", "4i", 0.1433, 0, 0.4275]], "relaxed_in": "r²SCAN", "before_relaxation": {"source": "a calculated one from the Alexandria database", "space_group": "C2/m", "cell": {"a": 8.802, "b": 3.939, "c": 6.333, "beta": 98.79}, "sites": [["Mg", "2a", 0, 0, 0], ["Pd", "4i", 0.2871, 0, 0.8588], ["Pd", "4i", 0.4287, 0, 0.2869], ["Pt", "4i", 0.143, 0, 0.4277]]}}, "notes_on_the_results": {"notes": ["The relaxed crystal is itself among the listed phases, one from Alexandria.", "No lower state came from starting with parallel or opposed spins."]}, "run_times": {"relaxation_and_ground_state": ["The learned potential PET-MAD, first guess at the structure, which DFT may not use (7 atoms): 13 s on 4 vCPUs (Intel Xeon).", "r²SCAN single point, 13 runs (7 atoms): from 10 s (360 k-points, light settings) to 26 s (320 k-points, spin-polarised, light settings) on 4 vCPUs (AMD EPYC), summing to 4.1 min.", "r²SCAN single point, 5 runs: from 10 s (7 atoms, 864 k-points) to 20 s (14 atoms, 180 k-points, spin-polarised, light settings) on 16 vCPUs (AMD EPYC), summing to 67 s.", "r²SCAN relaxation (7 atoms, 400 k-points, 5 steps): 9 s on 16 vCPUs (AMD EPYC).", "r²SCAN single point with band energies (7 atoms, 480 k-points, bands at 593 k-points): 13 s on 16 vCPUs (AMD EPYC).", "r²SCAN single point with density of states (7 atoms, 240 k-points, 1,920-point k-mesh for the density of states): 9 s on 16 vCPUs (AMD EPYC).", "r²SCAN+SOC single point with density of states (7 atoms, 240 k-points, 1,920-point k-mesh for the density of states): 30 s on 16 vCPUs (AMD EPYC).", "Together these used 51 vCPU-minutes."]}}